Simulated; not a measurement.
{"step": "the O vacancy + H₂ → 2 H on its cations", "site": "a vacancy of O", "place": "1.0 Å into the β-Ga₂O₃ from interface 1, β-Ga₂O₃(-201) under amorphous SiO₂", "stack": "amorphous SiO₂ on β-Ga₂O₃(-201)", "series": ["the reactions of one O vacancy (at O124, a vacancy of O) in a stack of amorphous SiO₂ on β-Ga₂O₃(-201), by the reagent", "the step the O vacancy + H₂ → 2 H on its cations, at the O vacancy of amorphous SiO₂ in a stack of amorphous SiO₂ on β-Ga₂O₃(-201), by its depth at interface 1, β-Ga₂O₃(-201) under amorphous SiO₂"], "model": "The clean cell has 249 atoms and is 10.6 × 10.6 Å in the plane. It repeats 14 Å of β-Ga₂O₃ and 13 Å of amorphous SiO₂, with no vacuum. The periodic stack has 14 Å of β-Ga₂O₃(-201), at its own lattice, and 13 Å of amorphous SiO₂, with two abrupt interfaces and no hydrogen. The glass was melted and quenched between the crystal's faces, with springs to keep the crystal whole, on the learned potential NEP89, and then annealed on the learned potential PET-MAD, while a restraint kept the layers from polarising along the normal. This one was chosen from 8 that r²SCAN relaxed, by their energies, gaps, built-in fields and odd coordinations. r²SCAN aged it by keeping whichever of 210 local disturbances lowered it, and relaxed its atoms and its period. In r²SCAN its highest filled orbital is a tail state, mostly on one O atom. It is one model of many possible local structures. In HSE06 the clean stack has filled states on O up to 0.4 eV over the crystal's valence edge, which can take a hole from a defect.", "method": "Plane-wave PAW DFT in our DFT code, with waves that fade out about a cutoff of 510 eV and end at 561, the one k-point (¼, ¼, ¼) and 0.01 eV of Gaussian smearing. A model of springs sketched routes for this step, with its possible partners and the sides from which they meet. A learned potential followed those, and proposed 2 routes. The meta-GGA r²SCAN took a single point at each one's top, and relaxed the ends of each, with all atoms free in a fixed lattice. It ran a climbing-image nudged elastic band of five inner images on 1 of them. The values in the screened hybrid HSE06, the double range-separated hybrid HISS, r²SCAN+rVV10 and the GGA RPBE are single points on r²SCAN's structures. The periodic images of each stage's fitted dipole are removed by this study's own model of layered dielectrics. Every functional's start, top and end were solved with a search for lower electronic states. This is one step at one site of one model, and another mechanism can be lower. The energies have no vibrations, tunnelling or temperature.", "known_errors": "Against 10 measured activation energies of H₂'s reaction with dangling bonds and of the H's loss, with zero-point terms, HSE06 was 0.35 eV off on average (16% of their size). That missed our marks, but beat predicting no change between like cases. The others' mean misses were: HISS 0.36 eV (17%), r²SCAN 0.39 eV (18%). At the Si and Ge of a channel, its barriers counted from H₂ in the gas were on average 0.33 eV too low (21%), and its energies to free an H atom 0.48 eV too high (18%). Some of the measured barriers count from H₂ dissolved in the oxide, which could move that first error by 0.1 eV (6%) either way. Those are all in Si, SiGe, SiC or SiO₂, and no other material's, passivant's or step's energy was checked. In 162 cases drawn at random, a wider search from another seed found a top over 0.1 eV lower in r²SCAN for 11, by up to 1.05 eV (65% of its barrier). In 124 cases, VASP's r²SCAN barrier on the same structures differed by 0.01 eV on average (0.9%). A site alone was relaxed once from the clean stack's structure, with no search for lower forms. ", "notes": ["In r²SCAN the top is that of the reactants' approach, and H250–H251 breaks between later images, so no rates are given.", "In r²SCAN the path passes a well of at least 2.21 eV, which may come from a detour of the band, and only one of its tops was climbed.", "The hybrids' values are single points on r²SCAN's path.", "In HSE06, HISS, r²SCAN, r²SCAN+rVV10 and RPBE the start is lower with more unpaired spins than the path had, and has that state's energy, without a relaxation of its own.", "In HSE06, HISS, r²SCAN, r²SCAN+rVV10 and RPBE the top has an electron in the stack's own bands, or on atoms further from the site. Its energy then may depend on this thin cell, so no barrier or reaction energy uses it."], "conventions": "The reaction energy is the end's less the start's. Each is this route's own local minimum, with the reactants or the products side by side, and their lowest form can lie well under it. Atoms keep their numbers in the clean stack, but for added ones and the site's own H, which follow those, and z runs across the layers. Each near atom is given in one periodic image, so a bond may cross the cell's edge. An IAO charge is an atom's charge in our DFT code's intrinsic atomic orbitals.", "bonds_in_r²SCAN": {"broken": ["Ga59–O220", "H250–H251"], "formed": ["Ga46–H250", "Si165–H251"]}, "reaction_energy_eV": {"HSE06": -3.79, "HISS": -4.34, "r²SCAN": -3.52, "r²SCAN+rVV10": -3.46, "RPBE": -2.88}, "eV over the neutral site alone and H₂ in the gas": {"start": {"HSE06": 2.53, "HISS": 2.74, "r²SCAN": 2.24, "r²SCAN+rVV10": 2.14, "RPBE": 2.36}, "end": {"HSE06": -1.27, "HISS": -1.6, "r²SCAN": -1.28, "r²SCAN+rVV10": -1.33, "RPBE": -0.53}}, "agreement_of_the_functionals": {"all_give_the_reaction_energy_one_sign": true}, "paths": {"r²SCAN": {"note": "These energies are of the electronic state that the band followed. With the atoms unmoved, the search for lower states lowered the start by 0.11 eV and the top by 0.47 eV. Only the start, top and end were searched.", "distance_along_it_angstrom": [0.0, 1.26, 3.03, 6.35, 8.87, 11.0, 13.6], "uncorrected_energy_eV": [0.0, 0.11, -3.62, -1.46, -2.55, -1.41, -3.62], "lengths_angstrom": {"Ga46–H250": [2.59, 2.72, 1.68, 3.67, 3.14, 2.87, 1.68], "Ga47–H250": [2.5, 2.59, 2.38, 3.15, 3.42, 2.83, 2.39], "Ga53–H250": [2.65, 2.7, 1.97, 3.0, 2.96, 2.74, 1.96], "Ga59–O220": [2.1, 3.0, 3.14, 3.76, 3.68, 3.76, 3.16], "Si165–H251": [2.84, 2.74, 1.45, 2.79, 2.52, 2.6, 1.45], "H250–H251": [0.75, 0.75, 1.87, 0.74, 1.39, 0.74, 1.87]}}}, "hydrogen's_vibrations_in_r²SCAN": {"moving_atoms_with_all_others_held": ["H250", "H251"], "harmonic_modes_per_cm": {"start": [349, 416, 423, 567, 627, 4249], "top": [326, 353, 407, 517, 683, 4292], "end": [820, 864, 902, 1027, 1499, 2404]}, "note": "The top's unstable mode needs atoms that are held here, so it isn't among these, and the top's zero-point term keeps a mode too many.", "zero_point_energy_to_add_eV": {"barrier": {"H": -0.003, "D": -0.002}, "reverse_barrier": {"H": -0.058, "D": -0.041}, "reaction_energy": {"H": 0.055, "D": 0.039}}}, "electrons_in_HSE06": {"gap of β-Ga₂O₃, eV": 4.19, "start": {"iao_charges": {"H250": -0.01, "H251": 0.1, "Si165": 1.11, "Ga46": 1.11, "Ga53": 1.12, "Ga47": 1.09}, "hirshfeld_spins": {"Si165": -0.31, "O189": -0.05}, "localised orbitals over the valence edge of β-Ga₂O₃": [{"eV": 3.11, "spin": "down", "filling": 1.0, "largest_shares": {"Si165": 0.55, "O189": 0.1, "O187": 0.08}}, {"eV": 4.53, "spin": "up", "filling": 1.0, "largest_shares": {"Si165": 0.26, "O189": 0.04}}, {"eV": 4.71, "spin": "up", "filling": 0.0, "largest_shares": {"Si165": 0.26, "O189": 0.04}}]}, "top": {"iao_charges": {"H250": -0.02, "H251": 0.09, "Si165": 1.37, "Ga46": 1.09, "Ga53": 1.11, "Ga47": 1.08}, "hirshfeld_spins": {"Si165": -0.55, "O189": -0.09, "O187": -0.09}}, "end": {"iao_charges": {"H250": -0.2, "H251": -0.19, "Si165": 1.6, "Ga46": 1.0, "Ga53": 1.08, "Ga47": 1.12}, "localised orbitals over the valence edge of β-Ga₂O₃": [{"eV": 0.44, "spin": "both", "filling": 1.0, "largest_shares": {"H250": 0.28, "H251": 0.14, "O113": 0.06, "O102": 0.05}}]}}, "ends_in_r²SCAN": {"start": [{"atom": "H250", "bonds_angstrom": {"H251": 0.751}}, {"atom": "H251", "bonds_angstrom": {"H250": 0.751}}, {"atom": "Si165", "bonds_angstrom": {"O235": 1.696, "O189": 1.714, "O227": 1.723}, "bond_angles_degrees": [101.4, 105.1, 106.8]}, {"atom": "Ga46", "bonds_angstrom": {"O108": 1.86, "O113": 1.919, "O142": 1.924, "O102": 2.028, "O129": 2.079}}, {"atom": "Ga53", "bonds_angstrom": {"O138": 1.84, "O95": 1.844, "O137": 1.914, "O116": 1.93, "O113": 2.285}}, {"atom": "Ga47", "bonds_angstrom": {"O103": 1.854, "O125": 1.869, "O116": 1.978, "O144": 2.035, "O102": 2.041}}], "end": [{"atom": "H250", "bonds_angstrom": {"Ga46": 1.677}}, {"atom": "H251", "bonds_angstrom": {"Si165": 1.445}}, {"atom": "Si165", "bonds_angstrom": {"H251": 1.445, "O189": 1.625, "O227": 1.638, "O235": 1.651}, "bond_angles_degrees": [104.2, 105.8, 110.0, 110.7, 112.2, 113.3]}, {"atom": "Ga46", "bonds_angstrom": {"H250": 1.677, "O108": 1.948, "O142": 1.985, "O113": 2.014, "O129": 2.083, "O102": 2.107}}, {"atom": "Ga53", "bonds_angstrom": {"O138": 1.869, "O95": 1.911, "O116": 1.956, "O137": 1.98, "O113": 2.145}}, {"atom": "Ga47", "bonds_angstrom": {"O103": 1.866, "O125": 1.868, "O116": 1.985, "O102": 2.01, "O144": 2.085}}]}, "near_atoms_in_r²SCAN_angstrom": {"start": {"H251": [0.09, -0.02, -0.12], "H250": [0.8, 0.16, -0.24], "O137": [-1.97, 1.01, -0.8], "O125": [-1.41, -1.82, -0.91], "O189": [-0.81, 0.54, 1.98], "Ga47": [0.21, -1.68, -1.83], "Ga53": [-0.58, 1.6, -1.97], "Si165": [0.8, 0.7, 2.53], "O227": [1.46, -0.84, 2.12], "O116": [-0.53, -0.13, -2.82], "O144": [1.24, -2.64, -0.36], "O235": [1.58, 1.8, 1.5], "O138": [0.17, 3.0, -1.04], "Ga54": [-2.68, -0.61, -1.61], "O102": [2.08, -1.07, -2.38], "Ga46": [2.74, 0.77, -1.85], "O142": [3.44, -0.24, -0.36], "Ga56": [2.9, -1.96, -0.69], "O113": [1.5, 1.79, -2.89], "O129": [2.77, 2.51, -0.72], "Si174": [-2.14, 0.65, 2.87], "Si152": [2.18, 3.11, 0.78], "Ga59": [-3.08, 2.26, 0.05], "Si181": [1.89, -2.16, 2.94], "O103": [-0.28, -3.09, -2.93], "Ga48": [-1.89, -3.56, -1.67], "O95": [-1.43, 2.63, -3.25], "O220": [-3.14, 1.74, 2.08], "Ga52": [1.78, 3.63, -2.03], "O108": [4.27, 1.23, -2.81], "O187": [2.37, 0.71, 4.82], "Ga50": [4.91, 2.82, -1.92]}, "top, those over 0.1 Å from the start": {"H251": [0.0, 0.0, 0.0], "H250": [0.72, 0.18, -0.1], "O189": [-0.74, 0.69, 2.26], "Si165": [0.9, 0.69, 2.5], "O235": [1.66, 1.84, 1.62], "Si174": [-2.1, 0.68, 3.15], "Ga59": [-3.17, 2.31, -0.28], "O220": [-3.13, 1.82, 2.68], "O187": [2.18, 0.72, 4.74], "Ga50": [4.87, 2.83, -2.01]}, "end, those over 0.1 Å from the start": {"H251": [0.03, 0.23, 0.51], "H250": [1.02, 0.47, -1.06], "O189": [-0.57, 0.75, 2.8], "Ga53": [-0.37, 1.52, -1.97], "Si165": [0.67, 0.51, 1.78], "O116": [-0.54, -0.19, -2.9], "O235": [1.63, 1.84, 1.64], "Ga54": [-2.6, -0.64, -1.69], "O102": [2.14, -1.2, -2.44], "Ga46": [2.55, 0.73, -1.7], "O142": [3.51, -0.32, -0.32], "O113": [1.49, 1.89, -2.97], "Si174": [-2.08, 0.69, 3.36], "Ga59": [-3.14, 2.29, -0.44], "O220": [-3.06, 1.8, 2.69], "O108": [4.13, 1.15, -2.76], "O187": [2.0, 0.7, 4.64], "Ga50": [4.84, 2.76, -1.98]}}, "run_times": ["r²SCAN relaxation in our DFT code (249 atoms): 51 s on 16 vCPUs (AMD EPYC).", "r²SCAN single point with a search for lower states in our DFT code, 6 runs (248 to 250 atoms): 101 to 1,593 s each on 16 vCPUs (AMD EPYC, AMD EPYC 9755, Intel Xeon).", "sketches of the reaction's routes from a model of springs: 5 s on 2 vCPUs (AMD EPYC).", "searches for saddles and their ends with a learned potential, and not DFT (250 atoms): 126 s on one shared H100.", "r²SCAN single point in our DFT code, 2 runs (250 atoms): 150 to 171 s each on 16 vCPUs (AMD EPYC 9755).", "r²SCAN relaxation of a reaction's end in our DFT code, 7 runs (248 to 250 atoms): 56 to 429 s each on 16 vCPUs (AMD EPYC, Intel Xeon).", "r²SCAN elastic band in our DFT code (250 atoms): 6,556 s on 16 vCPUs (Intel Xeon).", "HSE06 single point with a search for lower states in our DFT code (250 atoms): 1,672 s on 32 vCPUs (AMD EPYC 9755).", "HSE06 single point with a search for lower states in our DFT code, 5 runs (248 to 250 atoms): 34 to 75 s each on one H100.", "HISS single point with a search for lower states in our DFT code, 6 runs (248 to 250 atoms): 50 to 107 s each on one H100.", "RPBE single point with a search for lower states in our DFT code, 6 runs (248 to 250 atoms): 123 to 370 s each on 16 vCPUs (AMD EPYC, Intel Xeon).", "r²SCAN+rVV10 single point with a search for lower states in our DFT code, 6 runs (248 to 250 atoms): 126 to 636 s each on 16 vCPUs (AMD EPYC, Intel Xeon).", "r²SCAN displacements of hydrogen in our DFT code, 3 runs (250 atoms): 449 to 656 s each on 16 vCPUs (Intel Xeon)."]}